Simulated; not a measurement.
{"formula": "Zr4In5Ga2", "space_group": "P2/m", "property": "relaxed structure and formation energy", "method": {"name": "r²SCAN", "program": "dft", "known_error": "On alloys and other crystals with few anions or none in our tests, it missed measured formation enthalpies by 0.05 eV per atom and volumes by 1.5% on average. Its competing phases and elements may have used any of our builds. Put on one zero, their energies agreed within 0.13 meV per atom in nine of ten, but about one magnetic run in fifty ended in another state."}, "notes": ["A learned potential took the relaxation's first steps, and DFT finished it. No distortion of lower symmetry was looked for, except any that an order of spins or orbitals brings, so the crystal may be unstable against one.", "The hull is built from a list of measured and predicted phases of these elements, in the same method. Most of those were relaxed by a learned potential and then loosely by DFT, which in a few left the potential's cell as it was.", "In our tests the cohesive energies of 22 transition metals missed by 0.4 eV per atom on average, and a compound carries its elements' errors in proportion.", "The states at the Fermi level are averaged over about 0.1 eV.", "A label such as Zr1 counts that element's sites, in the structure's order.", "The formation energy is relative to ω-Zr (lower in r²SCAN than its usual form), tetragonal In and α-Ga.", "Our list of phases has no other structure of this formula, so none was compared."], "structure": {"cell": {"a": 7.609, "b": 3.193, "c": 9.567, "beta": 94.46}, "sites": [["Zr", "2m", 0.2427, 0, 0.557], ["Zr", "2m", 0.3241, 0, 0.1289], ["In", "1b", 0, 0.5, 0], ["In", "2n", 0.0557, 0.5, 0.3103], ["In", "2n", 0.3219, 0.5, 0.8445], ["Ga", "2n", 0.4382, 0.5, 0.3691]], "relaxed_in": "r²SCAN", "before_relaxation": {"source": "a calculated one from the Alexandria database", "space_group": "P2/m", "cell": {"a": 7.653, "b": 3.209, "c": 9.628, "beta": 94.43}, "sites": [["Zr", "2m", 0.2431, 0, 0.5578], ["Zr", "2m", 0.3235, 0, 0.1281], ["In", "1b", 0, 0.5, 0], ["In", "2n", 0.0555, 0.5, 0.311], ["In", "2n", 0.3225, 0.5, 0.8449], ["Ga", "2n", 0.4371, 0.5, 0.3687]]}}, "values": {"formation_energy_eV_per_atom": -0.434, "energy_above_hull_meV_per_atom": 61, "cohesive_energy_eV_per_atom": 4.11, "band_gap_eV": 0.0, "states_at_fermi_level_per_eV_per_atom": 0.48, "unenhanced_sommerfeld_coefficient_mJ_per_K2_per_mol_of_atoms": 1.13, "density_g_per_cm3": 7.73, "volume_Å3_per_atom": 21.07, "magnetic_order": "none", "dimensions_of_bonding": 3, "is_polar": false, "nearest_neighbours_Å": {"Ga–Ga": 2.61, "In–Ga": 2.84, "Zr–Ga": 2.88, "In–In": 2.96}, "neighbours": {"Zr1": "4 Ga (2 at 2.90 and 2 at 2.95 Å), 6 In (2 at 3.10, 2 at 3.12 and 2 at 3.20 Å) and 3 Zr (2 at 3.19 and 1 at 3.77 Å)", "Zr2": "2 Ga at 2.88 Å, 8 In at 3.11 to 3.21 Å and 3 Zr (2 at 3.19 and 1 at 3.78 Å)", "In1": "6 In (2 at 2.96, 2 at 2.97 and 2 at 3.19 Å) and 4 Zr at 3.11 Å", "In2": "1 Ga at 2.92 Å, 4 In (1 at 2.97, 1 at 3.13 and 2 at 3.19 Å) and 6 Zr (2 at 3.10, 2 at 3.12 and 2 at 3.21 Å)", "In3": "1 Ga at 2.84 Å, 4 In (1 at 2.96, 1 at 3.13 and 2 at 3.19 Å) and 6 Zr (2 at 3.12, 2 at 3.15 and 2 at 3.20 Å)", "Ga": "3 Ga (1 at 2.61 and 2 at 3.19 Å), 2 In at 2.84 and 2.92 Å and 6 Zr (2 at 2.88, 2 at 2.90 and 2 at 2.95 Å)"}, "lowest_mixture_of_other_formulas": [{"formula": "Zr2In5", "space_group": "P4/mbm", "share_of_atoms": 0.636, "formation_energy_eV_per_atom": -0.363, "structure_is_by_analogy": true}, {"formula": "ZrGa", "space_group": "I4_1/amd", "share_of_atoms": 0.364, "formation_energy_eV_per_atom": -0.724, "structure_is_from": "the Materials Project"}], "energy_above_that_mixture_meV_per_atom": 61}, "notes_on_the_results": {"notes": ["No lower state came from starting with parallel or opposed spins."]}, "run_times": {"relaxation_and_ground_state": ["The learned potential PET-MAD, first guess at the structure, which DFT may not use (11 atoms): 13 s on 4 vCPUs (AMD EPYC).", "r²SCAN single point, 3 runs (11 atoms): from 14 s (144 k-points, light settings) to 29 s (48 k-points, spin-polarised) on 4 vCPUs (AMD EPYC), summing to 58 s.", "r²SCAN single point, 9 runs: from 6 s (11 atoms, 144 k-points, spin-polarised, light settings) to 15 s (22 atoms, 72 k-points, spin-polarised, light settings) on 16 vCPUs (AMD EPYC), summing to 1.8 min.", "r²SCAN relaxation (11 atoms, 160 k-points, 5 steps): 12 s on 16 vCPUs (AMD EPYC).", "r²SCAN single point with band energies (11 atoms, 180 k-points, bands at 294 k-points): 10 s on 16 vCPUs (AMD EPYC).", "Together these used 39 vCPU-minutes."]}}